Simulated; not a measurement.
{"formula": "GaGeSb", "space_group": "R-3m", "property": "orbital make-up of the electronic states", "method": {"name": "r²SCAN+rVV10, with Löwdin's projections of the states", "program": "our DFT code", "known_error": "In our tests on 61 crystals, our DFT code and VASP agreed within 0.05 eV on a centre and 1 point on a share nine times in ten, but another choice of orbitals often changes a share by 10 to 60% of itself, and typically moves a centre by 0.1 eV, or by 0.3 for an early metal's d and 0.7 for a metal's p."}, "notes": ["Our DFT code projects the states on free atoms' orbitals, made orthogonal by Löwdin's method, and our own script averages over energy, so counts and shares are approximate.", "A shell's centre is the mean energy of the middle 80% of its filled states, over all its element's atoms, and its marks are the means around their 10% and 90% points. Its count includes its share of the bonds, so a formally empty shell has one too.", "Energies are from the Fermi level, and states are counted down to −17 eV. A shell may have gaps between its marks, so its centre is a mean and needn't be a level. Weight in a distant band can pull a mark far out, and the centre too.", "Densities of states are of both spins, and are converged to about 5%, except beside narrow peaks and in dips. Those at the Fermi level are averaged over about 0.1 eV, so beside a steep edge they take in its tail.", "The rest of the states lies in shells that aren't named, such as most elements' outer s, or in no orbital, as between the atoms.", "These states are calculated without spin–orbit coupling, which would split Sb 5p."], "values": {"filled_shells": {"Ga 4s": {"electrons_per_atom": 1.1, "centre_eV": -6.97, "lower_mark_eV": -10.8, "upper_mark_eV": -3.4}, "Ga 4p": {"electrons_per_atom": 2.1, "centre_eV": -3.61, "lower_mark_eV": null, "upper_mark_eV": -1.1}, "Ge 4s": {"electrons_per_atom": 1.4, "centre_eV": -9.35, "lower_mark_eV": -11.9, "upper_mark_eV": -5.3}, "Ge 4p": {"electrons_per_atom": 2.6, "centre_eV": -3.9, "lower_mark_eV": null, "upper_mark_eV": -1.5}, "Sb 5s": {"electrons_per_atom": 1.4, "centre_eV": -9.76, "lower_mark_eV": -11.6, "upper_mark_eV": -5.3}, "Sb 5p": {"electrons_per_atom": 3.3, "centre_eV": -3.16, "lower_mark_eV": -7.2, "upper_mark_eV": -1.1}}, "states_at_the_fermi_level_per_eV_per_atom": 0.061, "mean_states_per_eV_per_atom_in_ranges_from_the_fermi_level": {"−1.5 to 0 eV": 0.31, "−0.3 to 0 eV": 0.082, "0 to 0.3 eV": 0.052, "0 to 1.5 eV": 0.23}, "shares_at_the_fermi_level_percent": {"Sb 5p": 37, "Ge 4p": 30, "Ga 4p": 14, "Ge 4s": 13, "Sb 5s": 2, "Ga 4s": 1, "the rest": 2}, "states_at_the_fermi_level_per_eV_per_atom_of_its_element": {"Ga 4s": 0.002, "Ga 4p": 0.025, "Ge 4s": 0.024, "Ge 4p": 0.055, "Sb 5s": 0.004, "Sb 5p": 0.068}}, "structure": {"cell": {"a": 4.202, "c": 31.286}, "sites": [["Ga", "6c", 0, 0, 0.039], ["Ge", "6c", 0, 0, 0.1785], ["Sb", "6c", 0, 0, 0.2632]], "relaxed_in": "r²SCAN+rVV10", "starting_structure": "a calculated one from the Alexandria database"}, "ground_state": {"method": "r²SCAN+rVV10", "program": "our DFT code", "energy_above_hull_meV_per_atom": 94, "magnetic_order": "none"}, "notes_on_the_results": {"notes": ["Part of Ga 4p lies far down, among the s bands, which pull its lower mark down to −10.0 eV, so that isn't given as a value.", "Part of Ge 4p lies far down, among the s bands, which pull its lower mark down to −9.3 eV, so that isn't given as a value.", "Within 1.5 eV of the Fermi level the density of states, per eV and atom and averaged over about 0.1 eV, is highest (0.67) at −1.30 eV. Within 1.5 eV of the Fermi level it is lowest (0.044) at +0.10 eV."]}, "run_times": {"this_property": ["Our DFT code, r²SCAN+rVV10 single point with density of states (6 atoms, 10×10×10 k-mesh, 18×18×18 k-mesh for the density of states): 27 s on 16 vCPUs (AMD EPYC)."]}}